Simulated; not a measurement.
{"formula": "Zn2GeSiAs4", "space_group": "I-4", "property": "electronic permittivity and Born charges", "method": {"name": "HSE06 perturbation theory, with the ions held, on the structure from r²SCAN", "program": "dft", "known_error": "In our tests of HSE06 on 19 crystals without moments, the electronic permittivity was typically 2% from the measured one, and at worst 35% too low."}, "notes": ["The structure's stability wasn't tested in HSE06."], "caution": "Some of these results are doubtful; see the notes after them.", "values": {"electronic_permittivity": null, "refractive_index": null, "principal_refractive_indices": null, "birefringence": null, "reflectance_below_the_gap": null, "electronic_polarisability_Å3_per_formula_unit": null, "electronic_permittivity_tensor": null, "born_charges_e": null}, "structure": {"cell": {"a": 5.64, "c": 11.06}, "sites": [["Zn", "2a", 0, 0, 0], ["Zn", "2c", 0, 0.5, 0.25], ["Ge", "2b", 0, 0, 0.5], ["Si", "2d", 0, 0.5, 0.75], ["As", "8g", 0.2431, 0.256, 0.6276]], "relaxed_in": "r²SCAN", "starting_structure": "a calculated one from the Open Quantum Materials Database"}, "ground_state": {"method": "r²SCAN", "program": "dft", "energy_above_hull_meV_per_atom": 0, "magnetic_order": "none"}, "notes_on_the_results": {"notes": ["The numbers that follow are only as calculated, and are too unsure to count as results. The response to a field didn't converge with the k-points of our usual mesh, and no finer one was run.", "Electronic permittivity ε∞, with the ions held: 10.35 in the plane of a and b and 10.59 along c, with a mean of 10.43. Well below the gap and above the vibrations, the mean gives a refractive index of 3.230, and the birefringence is 0.037, with the higher index for a field along c.", "Born charges in e, as means over directions: Zn1 +1.80, Zn2 +1.77 (principal values +1.51, +1.90 and +1.90), Ge +1.90, Si +1.74, As −1.80 (principal values −1.98, −1.90 and −1.52).", "Where the gap without exact exchange is narrow or closed, as it is here, HSE06's electronic permittivity can be far off.", "The remaining notes are on the crystal's structure and ground state.", "At its size, the gap in r²SCAN is typically 20 to 40% too narrow, by our tests, and can be under half the real one."]}, "run_times": {"this_property": ["HSE06 single point (8 atoms, 4×4×4 k-mesh): 59 s on 16 vCPUs (AMD EPYC).", "HSE06 DFPT permittivity and Born charges with their ground state (8 atoms, 4×4×4 k-mesh): 8.8 min on 16 vCPUs (Intel Xeon).", "Together these used 2.6 vCPU-hours."]}}